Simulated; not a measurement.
{"material": "amorphous Ta₇₄Te₂₆ oxide", "nominal_atomic_percent": {"O": 70.33, "Ta": 21.96, "Te": 7.72}, "how_its_cells_were_made": "The learned potential PET-MAD-S 1.6 cooled 6 melts of about 100 atoms (starting temperature 4000 to 4400 K) at 88 to 96 K/ps, with its pressure corrected to DFT's, to 45% of their starting temperature, and then to 300 K in a few ps. VASP, in r²SCAN+rVV10 without spin, then relaxed each glass's atoms and volume at 0 K. Springs kept the hot anions from pairing. So fast a quench leaves more disorder than a real glass has, and the composition may really crystallise or unmix.", "cell": "Number 4 of 6. One cell's values scatter about the glass's.", "atoms_in_the_cell": {"O": 71, "Ta": 22, "Te": 8}, "structure": {"method": "A learned potential's quench, last relaxed in r²SCAN+rVV10 by our DFT code.", "cubic_cell_side_angstrom": 11.405, "positions_angstrom": {"O": [[10.47, 1.12, 6.17], [3.32, 2.77, 8.99], [10.71, 4.83, 7.4], [7.9, 10.29, 3.53], [9.98, 1.81, 8.7], [5.34, 3.84, 10.74], [9.53, 6.37, 5.14], [5.94, 1.51, 6.1], [4.78, 9.82, 7.86], [2.99, 6.41, 2.28], [2.88, 2.92, 0.18], [2.2, 0.6, 10.29], [4.3, 6.42, 9.08], [9.61, 6.01, 2.39], [5.28, 9.8, 2.49], [8.4, 11.16, 6.4], [0.78, 6.32, 5.64], [2.03, 3.98, 2.13], [7.34, 2.05, 10.55], [0.46, 5.59, 1.09], [10.19, 9.67, 8.16], [6.32, 3.59, 8.32], [3.04, 7.63, 7.45], [6.58, 7.81, 0.81], [1.95, 10.3, 1.57], [0.9, 11.13, 4.08], [7.12, 10.68, 0.73], [8.89, 8.69, 1.68], [1.17, 9.21, 6.75], [8.41, 4.42, 0.31], [9.4, 10.21, 10.86], [3.37, 10.53, 5.55], [0.82, 2.83, 7.46], [10.49, 1.62, 3.2], [4.16, 10.89, 0.36], [2.49, 9.72, 9.18], [0.49, 9.68, 10.7], [11.14, 3.08, 1.09], [8.22, 11.4, 9.04], [10.85, 8.43, 3.95], [5.75, 8.31, 9.7], [6.75, 7.82, 3.61], [0.53, 8.08, 1.48], [3.02, 0.82, 7.33], [8.8, 4.08, 9.05], [10.74, 10.43, 1.86], [5.89, 0.78, 3.48], [2.21, 5.62, 10.77], [4.61, 5.83, 4.3], [5.59, 0.84, 8.46], [6.4, 7.18, 6.98], [2.89, 8.22, 11.29], [11.19, 3.78, 4.89], [5.16, 1.68, 1.37], [8.19, 1.7, 4.44], [10.95, 4.7, 10.45], [8.81, 3.55, 6.04], [0.81, 7.51, 8.99], [4.3, 2.86, 3.87], [0.82, 2.79, 9.95], [0.44, 0.08, 8.32], [4.55, 8.1, 5.7], [7.14, 5.4, 5.29], [2.47, 4.28, 4.96], [4.93, 4.35, 2.03], [2.0, 5.05, 7.84], [6.88, 5.91, 10.16], [2.15, 8.52, 3.98], [9.39, 1.17, 0.68], [9.89, 7.22, 11.18], [5.88, 10.45, 5.59]], "Ta": [[1.04, 4.53, 6.14], [7.27, 3.99, 10.21], [2.73, 8.84, 5.7], [9.72, 0.05, 7.78], [2.47, 10.26, 11.07], [7.27, 0.03, 4.81], [9.93, 2.3, 4.92], [5.93, 6.87, 4.98], [1.94, 6.94, 0.9], [9.91, 5.57, 0.61], [8.12, 0.28, 10.96], [7.11, 9.1, 2.14], [10.68, 3.56, 8.84], [3.41, 4.58, 3.23], [1.81, 1.55, 8.56], [0.7, 9.44, 8.57], [2.35, 6.43, 8.92], [10.33, 9.02, 0.48], [4.69, 11.38, 6.83], [1.23, 3.89, 0.21], [4.98, 7.93, 7.92], [0.8, 9.71, 3.08]], "Te": [[4.3, 2.26, 10.53], [5.49, 6.91, 10.96], [6.95, 1.95, 7.71], [8.65, 5.36, 6.52], [11.09, 1.15, 1.51], [5.86, 2.8, 2.81], [10.99, 6.56, 3.92], [4.37, 0.0, 2.26]]}}, "density": {"method": "The volume that VASP's r²SCAN+rVV10 gave after the learned potential's quench.", "known_error": "It was 4% from the measured density (root mean square) in 45 oxide glasses and dense films.", "g_per_cm3": 6.87}, "thermal_conductivity": {"method": "Calculated by the harmonic theory of Allen and Feldman, in r²SCAN+rVV10 without spin, by our plane-wave PAW DFT code. That relaxed the cell's atoms again at its volume, to 0.003 eV/Å, and found its force constants by perturbation theory, at 500 eV and Γ. They were interpolated to 4×4×4 wavevectors, with the long-ranged forces of the Born charges. A mode's diffusivity sums its couplings to the others by the heat flux, and we gave that sum's delta function a Gaussian's standard deviation of 1.1 meV, which is four spacings of the lower half of the modes. The modes have Bose–Einstein statistics, and the structure is frozen at every temperature. Anharmonicity, the long free paths of sound waves, any electrons' heat and a film's interfaces are left out.", "known_error": "It usually reads low, and it failed its check on films. For about 55 bulk oxide glasses at room temperature, it gave a median 0.8 of the measured value, and 0.65 to 1.1 for eight in ten. About a quarter of those were measured as diffusivities, which we multiplied by our own heat capacities. For 19 oxide and nitride films the median was 0.8 too, but that range was 0.5 to 1.6, and it predicted the changes between one laboratory's films no better than assuming none. In–Zn and In–Ga–Zn oxides read 0.45 to 0.75, and no oxide of Hf or Zr could be checked. Other temperatures are nearly unchecked, and the cold values can be much lower still, as Si₃N₄'s was at 100 K.", "cautions": ["Some of these results are doubtful; see the notes after them."], "at_300_k_w_per_m_k": 0.593, "along_x_y_and_z_at_300_k_w_per_m_k": [0.587, 0.618, 0.574], "by_temperature_w_per_m_k": {"100 K": 0.314, "150 K": 0.42, "200 K": 0.496, "250 K": 0.552, "300 K": 0.593, "400 K": 0.647, "500 K": 0.678, "600 K": 0.698}, "notes_on_the_results": {"cautions": ["In this cell, some interpolated modes away from Γ are imaginary, and are left out."]}}, "dielectric_response": {"method": "Perturbation theory in r²SCAN+rVV10 by our DFT code, on a shifted 2×2×2 mesh, with the ions' part from the harmonic modes at Γ. One soft mode can dominate that part in a cell.", "known_error": "These weren't themselves checked against measurements. In 356 oxide cells both constants were a median 2% above those of a method in VASP, whose static constant erred by about 25% against measured oxides. That one was 1.6 to 1.8 times too high for five of nine films with much La or Zr, and only 0.4 to 0.6 of the four highest measured constants, those of Nb₂O₅, SrTa₂O₆, LaLuO₃ and a bismuth borate.", "electronic_dielectric_constant": 4.28, "static_dielectric_constant": 20.4, "mean_born_charges_e": {"O": -2.44, "Ta": 6.28, "Te": 4.4}}, "run_times": ["r²SCAN+rVV10 relaxation, perturbation theory with a field and Allen–Feldman sums in our DFT code (101 atoms): 602 s on 16 vCPUs (AMD EPYC)."]}